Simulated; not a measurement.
{"material": "HfO2 with Ce on 6.25% of the cation sites, as a (111) film at 0% biaxial strain", "series": ["Fluorite oxides with 2 Ce on cation sites, in a cell of 32 formula units, as a (111) film at 0% strain: the host changes", "HfO2 with 2 X on cation sites, in a cell of 32 formula units, as a (111) film at 0% strain: the element X changes", "HfO2 with n Ce on cation sites, in a cell of 32 formula units, as a (111) film at 0% strain: the number n changes", "HfO2 with 2 Ce on cation sites, in a cell of 32 formula units, as a (111) film: the strain changes"], "method": "Plane-wave PAW DFT in our DFT code, with static nuclei, in a neutral periodic cell of 32 formula units, Hf30Ce2O64. Structures were searched with the learned potential PET-MAD, which also proposed the steps, and relaxed on r²SCAN+rVV10's forces at the k-point (¼, ¼, ¼). Values in r²SCAN, PBEsol and LDA are each relaxed again in that functional, on its own lattice, and HSE06's are single points on the r²SCAN+rVV10 structures. Energies, gaps and charges are taken on four k-points that include Γ, after a search for lower electronic states, which also tries spin in the main method, and in the others if the gap is narrow. A gap is between the last filled and the first empty level there, a defect's included. The smooth cutoff is centred at 570 eV, or 510 eV in HSE06. The film is a bulk cell with no surfaces, whose plane is held at this strain from the same composition's stress-free polar phase (positive is tensile). It can stretch and shear out of that plane. The polar phase's long axis is a, its polar and spacer layers alternate along b, and its polar axis is c. Space groups are those of the pure oxides. The starting state was tested for a plateau by relaxing its atoms further, towards 0.001 eV/Å, and then its cell if they moved, and any fall of over 0.5 meV per formula unit was kept. The reversed states and any minimum on a route weren't tested so. The cations are in one fixed quasi-random arrangement. Coordinations are Hoppe's effective ones, with their weighted bond lengths. The dopants' and vacancies' sites aren't searched again in the reversed state, so it can differ in energy. Uniform reversal is a climbing elastic band on which the rows of anions along c are held in step, as is the ions' net shift along a and b. The atoms are otherwise free. A barrier is its top over the starting state. That top wasn't tested for a second unstable direction, so a lower way may lie beside it. The polarisation is half the charge that a reversal moves along c, by Berry phases. Those phases, and the images' and the reversed state's energies, are at (¼, ¼, ¼). The steepest slope is the field along c at which the band's own path would run downhill throughout. Nothing is relaxed in a field, so it only estimates the intrinsic coercive field. Real films switch by nuclei and moving walls, at lower fields. The free path holds no atoms, and its barrier depends on the cell's size. It was searched with PET-MAD, on which its way between the saddles rests. The other methods have only the saddle that is highest in the main one.", "known_errors": ["The checks against measurements give mean differences, for r²SCAN+rVV10 unless another method is named. Our marks were set beforehand. A value's is in brackets, and changes between compositions or stresses have to be within 50% of their size, with 80% going the right way.", "The polarisation by the tetragonal route, against spontaneous ones inferred from Y-doped HfO2 films: 12% off on 3 values (mark 20%). This met our marks.", "That polarisation, against √3 times the remanent one of (111) HfO2 films with Ce, Y or Zr: 2.1 times as large on 5 values (mark 20%); the changes are 46% off; 2 of 2 go the right way. This missed our marks. A remanent value counts only the part of a film that is polar and switches.", "The steepest slope of a uniform reversal's energy against its polarisation, on the route where it's least, against the coercive fields along c of (111) HfO2 films with Ce, Y or Zr: 7.7 times as large on 5 values (mark 50%). This missed our marks. Films switch by nuclei and moving walls.", "Barriers have no measured values. Other dopants weren't checked, nor the effects of vacancies or strain.", "VASP's r²SCAN+rVV10 differs by 4% on 22 barriers (of 74 meV per formula unit on average).", "In undoped crystals, on 24 barriers (of 106 meV per formula unit on average), the differences from the RPA are 5% for r²SCAN+rVV10, 7% for r²SCAN, 5% for PBEsol, 9% for LDA and 12% for HSE06.", "The free path is searched twice, the second time harder, and the lower sound one is kept. ", "Our DFT code warns that the Berry phases' mesh is coarse, but 2×2×4 k-points changed 15 polarisations by 0.3% at most.", "Another quasi-random arrangement of the dopants changed 48 uniform barriers by 11% on average, and 37 meV per formula unit at most."], "starting_state": {"r²SCAN+rVV10": {"a_b_c_A": [5.248, 5.051, 5.077], "volume_per_cation_site_A3": 33.64, "by_element": {"Ce": {"coordination": 6.7, "bond_A": 2.261, "bader_charge_e": 2.41}, "Hf": {"coordination": 6.8, "bond_A": 2.135, "bader_charge_e": 2.73}, "O": {"coordination": 3.4, "bond_A": 2.139, "bader_charge_e": -1.36}}, "mean_anion_shifts_from_fluorite_A": {"tetragonal_along_a": 0.348, "polar_along_c": 0.279, "antipolar_along_c": 0.281}, "mean_stress_in_the_plane_GPa": 0.3}, "gap_eV": {"r²SCAN+rVV10": 2.38, "HSE06": 4.01}}, "uniform_reversal": {"by the tetragonal structure": {"motion": "The threefold oxygens go back through their fluorite sites, and the same layers end polar.", "barrier_meV_per_formula_unit": {"r²SCAN+rVV10": 73.2, "r²SCAN": 72.6, "LDA": 64.6, "HSE06": 69.0}, "polarisation_uC_per_cm2": {"r²SCAN+rVV10": 51.7, "r²SCAN": 49.6, "PBEsol": 51.8, "LDA": 54.0}, "steepest_slope_as_a_field_there_and_back_MV_per_cm": {"r²SCAN+rVV10": [16.7, 16.7], "r²SCAN": [16.6, 16.4], "PBEsol": [15.5, 15.4], "LDA": [15.8, 15.9]}, "reversed_state's_energy_meV_per_formula_unit": {"r²SCAN+rVV10": 3.3, "r²SCAN": 3.2, "PBEsol": 2.8, "LDA": 3.1}, "r²SCAN+rVV10": {"tetragonal_minimum": "yes", "polarisation_normal_to_the_film_uC_per_cm2": 30.1, "anions'_mean_travel_against_the_cations_A": 0.56, "effective_charge_of_an_anion_over_that_travel_e": -1.94, "images": {"charge_switched_uC_per_cm2": [0.0, 6.7, 13.2, 20.1, 27.5, 34.6, 51.6, 69.9, 75.8, 83.0, 90.0, 96.6, 103.4], "energy_meV_per_formula_unit": [0.0, 8.6, 29.1, 52.2, 67.7, 71.5, 67.8, 73.1, 70.2, 56.0, 33.1, 12.2, 3.3], "largest_force_left_eV_per_A": 0.03}}, "top": {"r²SCAN+rVV10": {"a_b_c_A": [5.221, 5.067, 5.075], "angles_deg": [89.7, 90.3, 90.1], "volume_per_cation_site_A3": 33.57, "by_element": {"Ce": {"coordination": 7.3, "bond_A": 2.283, "bader_charge_e": 2.42}, "Hf": {"coordination": 6.4, "bond_A": 2.128, "bader_charge_e": 2.74}, "O": {"coordination": 3.2, "bond_A": 2.136, "bader_charge_e": -1.36}}, "mean_anion_shifts_from_fluorite_A": {"tetragonal_along_a": 0.282, "polar_along_c": -0.09, "antipolar_along_c": -0.057}, "mean_stress_in_the_plane_GPa": -0.6}, "gap_eV": {"r²SCAN+rVV10": 2.65, "HSE06": 4.2}}}, "with the layers changing roles": {"motion": "The spacer layers turn polar as the polar ones turn into spacers. Halfway is the Pbcn structure, or the tetragonal one where the antipolar shift vanishes.", "barrier_meV_per_formula_unit": {"r²SCAN+rVV10": 86.0, "r²SCAN": 61.4, "PBEsol": 79.7, "HSE06": 51.4}, "HSE06_along_the_band": {"about": "The r²SCAN+rVV10 top is image 6, where the start is 0. HSE06 was run on each inner image whose r²SCAN+rVV10 energy over the start is positive and exceeds 80% of HSE06's at that top, and its highest counts as its top. Its own path wasn't relaxed.", "energy_by_image_meV_per_formula_unit": {"2": 28.4, "3": 44.5, "4": 50.5, "5": 51.2, "6": 51.4, "7": 51.2, "8": 50.4, "9": 44.4, "10": 28.3}}, "another_way": "In r²SCAN+rVV10 this band keeps an antipolar shift halfway, as the Pbcn structure does. A second band to the same state, begun by the tetragonal structure, has a barrier of 72.4 meV per formula unit. So this route's other values aren't for the lowest way to that state.", "polarisation_uC_per_cm2": {"r²SCAN+rVV10": 51.5, "r²SCAN": 49.4, "PBEsol": 51.6, "LDA": 53.8}, "steepest_slope_as_a_field_there_and_back_MV_per_cm": {"r²SCAN+rVV10": [15.4, 15.4], "r²SCAN": [13.1, 13.1], "PBEsol": [14.8, 14.9]}, "reversed_state's_energy_meV_per_formula_unit": {"r²SCAN+rVV10": 0.0, "r²SCAN": 0.0, "PBEsol": 0.0, "LDA": 0.0}, "no_field": "In LDA the band takes another way, or is too irregular for one.", "antipolar_shift_near_halfway_A": {"r²SCAN+rVV10": 0.26, "r²SCAN": 0.29, "PBEsol": 0.25, "LDA": 0.0}, "r²SCAN+rVV10": {"polarisation_normal_to_the_film_uC_per_cm2": 30.0, "anions'_mean_travel_against_the_cations_A": 0.558, "effective_charge_of_an_anion_over_that_travel_e": -1.94, "images": {"charge_switched_uC_per_cm2": [0.0, 8.5, 18.1, 27.9, 36.8, 44.3, 51.7, 59.0, 66.6, 75.3, 84.9, 94.5, 103.0], "energy_meV_per_formula_unit": [0.0, 13.5, 43.7, 68.0, 80.7, 85.3, 86.3, 85.2, 80.4, 67.9, 43.5, 13.5, 0.0], "largest_force_left_eV_per_A": 0.03}}, "top": {"r²SCAN+rVV10": {"a_b_c_A": [5.446, 5.015, 5.169], "angles_deg": [89.3, 86.9, 88.2], "volume_per_cation_site_A3": 35.22, "by_element": {"Ce": {"coordination": 6.3, "bond_A": 2.248, "bader_charge_e": 2.43}, "Hf": {"coordination": 5.9, "bond_A": 2.095, "bader_charge_e": 2.73}, "O": {"coordination": 3.0, "bond_A": 2.104, "bader_charge_e": -1.36}}, "mean_anion_shifts_from_fluorite_A": {"tetragonal_along_a": 0.428, "polar_along_c": -0.001, "antipolar_along_c": 0.257}, "mean_stress_in_the_plane_GPa": -0.3}, "gap_eV": {"r²SCAN+rVV10": 2.53, "HSE06": 4.18}}}, "across the cation planes": {"motion": "The threefold oxygens go on through a plane of cations, by the Pbcm structure. That moves charge the opposite way to the other two routes.", "barrier_meV_per_formula_unit": {"r²SCAN+rVV10": 167.2, "r²SCAN": 179.7, "PBEsol": 168.6, "LDA": 165.4, "HSE06": 195.4}, "polarisation_uC_per_cm2": {"r²SCAN+rVV10": 69.2, "r²SCAN": 70.7, "PBEsol": 69.3, "LDA": 69.1}, "steepest_slope_as_a_field_there_and_back_MV_per_cm": {"r²SCAN+rVV10": [17.3, 17.4], "r²SCAN": [18.0, 18.1], "PBEsol": [17.9, 18.0], "LDA": [19.6, 19.8]}, "reversed_state's_energy_meV_per_formula_unit": {"r²SCAN+rVV10": -0.1, "r²SCAN": -0.1, "PBEsol": -0.1, "LDA": -0.1}, "r²SCAN+rVV10": {"polarisation_normal_to_the_film_uC_per_cm2": 40.4, "anions'_mean_travel_against_the_cations_A": 0.71, "effective_charge_of_an_anion_over_that_travel_e": -2.05, "images": {"charge_switched_uC_per_cm2": [0.0, 7.6, 18.4, 32.9, 50.1, 69.2, 87.8, 104.9, 119.6, 130.8, 138.5], "energy_meV_per_formula_unit": [0.0, 10.1, 43.0, 95.7, 146.3, 166.9, 147.2, 98.3, 45.3, 10.5, -0.1], "largest_force_left_eV_per_A": 0.05}}, "top": {"r²SCAN+rVV10": {"a_b_c_A": [5.286, 4.997, 5.002], "angles_deg": [91.4, 90.4, 90.1], "volume_per_cation_site_A3": 33.02, "by_element": {"Ce": {"coordination": 6.5, "bond_A": 2.267, "bader_charge_e": 2.4}, "Hf": {"coordination": 6.1, "bond_A": 2.117, "bader_charge_e": 2.72}, "O": {"coordination": 3.1, "bond_A": 2.111, "bader_charge_e": -1.35}}, "mean_anion_shifts_from_fluorite_A": {"tetragonal_along_a": 0.369, "polar_along_c": 0.624, "antipolar_along_c": 0.623}, "mean_stress_in_the_plane_GPa": 1.6}, "gap_eV": {"r²SCAN+rVV10": 2.37, "HSE06": 3.94}}}}, "easiest_uniform_route": {"r²SCAN+rVV10": "with the layers changing roles or by the tetragonal structure (within 2 meV)", "r²SCAN": "with the layers changing roles", "note": "r²SCAN+rVV10 counts the second band with the layers changing roles. The other methods have only the first bands."}, "lowest_free_path_found": {"search": "PET-MAD relaxed 14 paths, towards 3 reversed states. The one that was kept, by its r²SCAN+rVV10 top, began as the route across the cation planes, taken by single rows of oxygen. It has 4 high summits in PET-MAD, of which r²SCAN+rVV10 refined 1. No path began from the second, lower band with the layers changing roles, which might have led to a lower one.", "barrier_meV_per_formula_unit": {"r²SCAN+rVV10": 55.7, "r²SCAN": 60.7, "PBEsol": 55.4, "LDA": 54.5}, "PET-MAD": {"deepest_well_on_the_way_under_both_polar_states_meV_per_formula_unit": 9}, "r²SCAN+rVV10": {"barrier_eV_per_cell": 1.78, "barrier_over_the_lowest_uniform_one": 0.77, "rows_of_oxygen_at_the_top": {"under a fifth of the way": 0, "on their way": 4, "over four fifths of the way": 4}}, "top": {"r²SCAN+rVV10": {"a_b_c_A": [5.246, 5.024, 5.067], "angles_deg": [90.3, 90.1, 90.3], "volume_per_cation_site_A3": 33.38, "by_element": {"Ce": {"coordination": 6.5, "bond_A": 2.259, "bader_charge_e": 2.41}, "Hf": {"coordination": 6.7, "bond_A": 2.134, "bader_charge_e": 2.73}, "O": {"coordination": 3.4, "bond_A": 2.135, "bader_charge_e": -1.35}}, "mean_anion_shifts_from_fluorite_A": {"tetragonal_along_a": 0.323, "polar_along_c": 0.797, "antipolar_along_c": 0.793}, "mean_stress_in_the_plane_GPa": 0.7}, "gap_eV": {"r²SCAN+rVV10": 2.33, "HSE06": 3.93}}}, "changes": {"from": "HfO2 with Ce on 6.25% of the cation sites, stress-free", "the barrier to uniform reversal by the tetragonal structure, in meV per formula unit": {"r²SCAN+rVV10": 0.9, "r²SCAN": 0.5, "PBEsol": 0.8, "LDA": 1.3, "HSE06": 1.6, "methods_agree_on_the_sign": "too close to tell"}, "the barrier to uniform reversal with the layers changing roles, in meV per formula unit": {"r²SCAN+rVV10": 1.8, "r²SCAN": 4.2, "PBEsol": -2.5, "HSE06": 7.2, "methods_agree_on_the_sign": "no among these, but there is no value in LDA"}, "the barrier to uniform reversal across the cation planes, in meV per formula unit": {"r²SCAN+rVV10": 3.3, "r²SCAN": 2.4, "PBEsol": 4.4, "LDA": 6.4, "HSE06": 1.2, "methods_agree_on_the_sign": "too close to tell"}, "the barrier on the lowest free path found, in meV per formula unit": {"r²SCAN+rVV10": -1.2, "r²SCAN": -0.9, "PBEsol": -1.2, "LDA": -1.2, "HSE06": -1.0, "methods_agree_on_the_sign": "too close to tell"}, "the polarisation that reverses by the tetragonal structure, in μC/cm²": {"r²SCAN+rVV10": 0.0, "r²SCAN": -0.1, "PBEsol": 0.0, "LDA": -0.1, "methods_agree_on_the_sign": "too close to tell"}, "the polarisation that reverses across the cation planes, in μC/cm²": {"r²SCAN+rVV10": 0.0, "r²SCAN": 0.1, "PBEsol": 0.0, "LDA": 0.1, "methods_agree_on_the_sign": "too close to tell"}}, "r²SCAN+rVV10_structure_at_the_top_by_the_tetragonal_structure": {"cell_A": [[10.441, 0.042, 0.005], [-0.062, 10.134, 0.005], [-0.062, 0.042, 10.151]], "fractional_positions": {"Ce": "0.9970 0.0018 0.0197; 0.2525 0.5011 0.2706", "Hf": "0.9961 0.0035 0.5239; 0.0044 0.2494 0.2759; 0.0014 0.2538 0.7711; 0.9943 0.5051 0.0230; 0.9954 0.5013 0.5240; 0.0022 0.7511 0.2743; 0.0033 0.7461 0.7707; 0.2547 0.0006 0.2735; 0.2560 0.0061 0.7736; 0.2477 0.2492 0.0202; 0.2480 0.2476 0.5256; 0.2542 0.5031 0.7744; 0.2488 0.7527 0.0211; 0.2440 0.7498 0.5271; 0.4967 0.0012 0.0267; 0.4931 0.0041 0.5257; 0.5065 0.2466 0.2748; 0.5073 0.2499 0.7758; 0.4986 0.5012 0.0238; 0.4940 0.5054 0.5285; 0.5064 0.7488 0.2775; 0.5030 0.7508 0.7766; 0.7549 0.0016 0.2771; 0.7512 0.9994 0.7715; 0.7445 0.2473 0.0274; 0.7456 0.2478 0.5247; 0.7556 0.5008 0.2740; 0.7538 0.5007 0.7742; 0.7428 0.7464 0.0242; 0.7450 0.7458 0.5244", "O": "0.1518 0.1280 0.1471; 0.0997 0.1152 0.3903; 0.1495 0.1159 0.6390; 0.1105 0.1294 0.8856; 0.0938 0.3706 0.1387; 0.1475 0.3619 0.3958; 0.0941 0.3689 0.6399; 0.1575 0.3735 0.8910; 0.1413 0.6272 0.1353; 0.0984 0.6239 0.3982; 0.1473 0.6186 0.6441; 0.0999 0.6211 0.8907; 0.1040 0.8697 0.1478; 0.1602 0.8674 0.3902; 0.0904 0.8648 0.6359; 0.1536 0.8711 0.8865; 0.4005 0.1275 0.1500; 0.3503 0.1310 0.3994; 0.3984 0.1324 0.6500; 0.3547 0.1320 0.8983; 0.3539 0.3786 0.1263; 0.4107 0.3799 0.3890; 0.3414 0.3876 0.6321; 0.4095 0.3883 0.8784; 0.4011 0.6336 0.1442; 0.3594 0.6393 0.4045; 0.3976 0.6314 0.6520; 0.3503 0.6318 0.8980; 0.3449 0.8861 0.1323; 0.4112 0.8904 0.3801; 0.3416 0.8871 0.6337; 0.4032 0.8849 0.8847; 0.6472 0.1150 0.1455; 0.6020 0.1145 0.3954; 0.6470 0.1206 0.6454; 0.6016 0.1197 0.8964; 0.5958 0.3629 0.1350; 0.6605 0.3599 0.3817; 0.5942 0.3675 0.6359; 0.6574 0.3673 0.8869; 0.6482 0.6154 0.1439; 0.6031 0.6134 0.3944; 0.6468 0.6194 0.6457; 0.6009 0.6204 0.8947; 0.5930 0.8625 0.1349; 0.6591 0.8607 0.3837; 0.5913 0.8678 0.6371; 0.6523 0.8681 0.8877; 0.8899 0.1382 0.1521; 0.8510 0.1309 0.3999; 0.8996 0.1320 0.6465; 0.8485 0.1332 0.8927; 0.8428 0.3892 0.1291; 0.9065 0.3870 0.3821; 0.8438 0.3845 0.6335; 0.9079 0.3865 0.8813; 0.8976 0.6315 0.1486; 0.8509 0.6317 0.3977; 0.8965 0.6304 0.6468; 0.8490 0.6271 0.8995; 0.8416 0.8794 0.1380; 0.9096 0.8884 0.3807; 0.8387 0.8889 0.6259; 0.8960 0.8768 0.8742"}}, "notes_on_the_results": {"doubts": ["In LDA the band with the layers changing roles settled on another way than in r²SCAN+rVV10, so its top (63.1 meV per formula unit) isn't counted as this route's barrier."]}, "run_times": ["tighter r²SCAN+rVV10 relaxations of the phases in our DFT code, 6 runs (96 atoms): 58 to 222 s each on 8 vCPUs (AMD EPYC, Intel Xeon).", "one route's r²SCAN+rVV10 relaxations and elastic bands in our DFT code, with starts and steps from PET-MAD, 4 runs (96 atoms): 791 to 2,575 s each on 8 vCPUs (AMD EPYC, Intel Xeon).", "a search for paths with PET-MAD, and its r²SCAN+rVV10 saddles in our DFT code, 2 runs (96 atoms): 1,595 to 2,455 s each on 16 vCPUs (Intel Xeon).", "r²SCAN+rVV10 single points in our DFT code, with a search for lower electronic states and Bader charges (96 atoms): 6,684 s on 8 vCPUs (Intel Xeon).", "the phases, bands and saddle relaxed again in r²SCAN, in our DFT code, with steps from PET-MAD (96 atoms): 2,539 s on 8 vCPUs (Intel Xeon).", "tighter r²SCAN relaxations of the phases in our DFT code (96 atoms): 531 s on 8 vCPUs (Intel Xeon).", "r²SCAN single points in our DFT code, with a search for lower electronic states (96 atoms): 1,435 s on 8 vCPUs (Intel Xeon).", "the phases, bands and saddle relaxed again in PBEsol, in our DFT code, with steps from PET-MAD (96 atoms): 3,434 s on 8 vCPUs (Intel Xeon).", "tighter PBEsol relaxations of the phases in our DFT code (96 atoms): 269 s on 8 vCPUs (Intel Xeon).", "PBEsol single points in our DFT code, with a search for lower electronic states (96 atoms): 1,242 s on 8 vCPUs (Intel Xeon).", "the phases, bands and saddle relaxed again in LDA, in our DFT code, with steps from PET-MAD (96 atoms): 2,353 s on 8 vCPUs (Intel Xeon).", "tighter LDA relaxations of the phases in our DFT code (96 atoms): 247 s on 8 vCPUs (Intel Xeon).", "LDA single points in our DFT code, with a search for lower electronic states (96 atoms): 368 s on 8 vCPUs (AMD EPYC).", "HSE06 single points in our DFT code, with a search for lower electronic states (96 atoms): 7,212 s on 16 vCPUs (Intel Xeon).", "r²SCAN+rVV10 single points in our DFT code, with a search for lower electronic states and Berry phases (96 atoms): 6,457 s on 8 vCPUs (Intel Xeon).", "r²SCAN single points in our DFT code, with a search for lower electronic states and Berry phases (96 atoms): 2,477 s on 8 vCPUs (Intel Xeon).", "PBEsol single points in our DFT code, with a search for lower electronic states and Berry phases (96 atoms): 1,622 s on 8 vCPUs (Intel Xeon).", "LDA single points in our DFT code, with a search for lower electronic states and Berry phases (96 atoms): 3,799 s on 8 vCPUs (Intel Xeon).", "r²SCAN+rVV10 single points in our DFT code, with a search for lower electronic states (96 atoms): 625 s on 8 vCPUs (Intel Xeon).", "HSE06 single points in our DFT code, with a search for lower electronic states (96 atoms): 113 s on one H100."]}